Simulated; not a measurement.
{"formula": "C34H28CoN4O10", "space_group": "P-1", "property": "refractive index and optical absorption", "method": {"name": "r²SCAN+rVV10 by independent particles, moved to HSE06's gap, without excitons, local fields, phonons or spin–orbit coupling", "program": "dft", "known_error": "We have no test on magnets, and in our tests on 54 other crystals with direct gaps over 1.2 eV, it missed the refractive index measured below the gap by 3% on average."}, "notes": ["HSE06 can hold up moments and open a false gap in a compound that is really a metal, as many with one d electron or a mixed valence are.", "The onsets share the error of HSE06's gap. In our tests on 44 magnetic insulators of 3d metals, HSE06 missed the measured gap, mostly an edge of absorption, by 0.7 eV on average, and was usually too wide.", "Coordinates of k are in the reciprocal axes of the conventional cell.", "The remaining notes are on the crystal's structure and ground state.", "Without a U, the gap in r²SCAN+rVV10 of a compound with moments on an open d shell can be several times too narrow.", "r²SCAN+rVV10 can choose the wrong magnetic order, or give one to a crystal that really has none."], "caution": "Some of these results are doubtful; see the notes after them.", "values": {"refractive_index_at_long_wavelengths": 1.82, "electronic_permittivity": 3.31, "refractive_index_at_589_nm": 1.91, "refractive_index_at_589_nm_by_polarisation": {"at 33° from a": 1.65, "at 30° from c": 1.82, "at 30° from b": 2.21}, "birefringence_at_long_wavelengths": 0.447, "birefringence_at_589_nm": 0.562, "abbe_number": null, "onset_of_direct_absorption_at_1_per_μm_eV": 2.3, "onset_above_band_gap_eV": 0.06, "onset_of_direct_absorption_at_10_per_μm_eV": 2.91, "direct_absorption_at_589_nm_per_μm": 0, "efficiency_of_an_ideal_solar_cell_0.5_μm_thick_by_direct_absorption_percent": 7.3}, "structure": {"cell": {"a": 8.815, "b": 9.651, "c": 9.927, "alpha": 93.26, "beta": 115.22, "gamma": 106.4}, "sites": [["N", "2i", 0.0229, 0.152, 0.172], ["N", "2i", 0.3712, 0.8988, 0.6505], ["H", "2i", 0.0105, 0.3159, 0.0474], ["H", "2i", 0.0187, 0.4956, 0.2399], ["H", "2i", 0.0357, 0.0024, 0.3126], ["H", "2i", 0.0521, 0.4031, 0.6187], ["H", "2i", 0.0597, 0.1729, 0.5244], ["H", "2i", 0.135, 0.8553, 0.1849], ["H", "2i", 0.2811, 0.908, 0.1268], ["H", "2i", 0.2381, 0.5435, 0.001], ["H", "2i", 0.2921, 0.958, 0.441], ["H", "2i", 0.3549, 0.7571, 0.3288], ["H", "2i", 0.3535, -0.0045, 0.6955], ["H", "2i", 0.4749, 0.5658, 0.3578], ["H", "2i", 0.4554, 0.8338, 0.8568], ["H", "2i", 0.4759, 0.3738, 0.2362], ["Co", "1a", 0, 0, 0], ["C", "2i", 0.0203, 0.2882, 0.1545], ["C", "2i", 0.0242, 0.3879, 0.2619], ["C", "2i", 0.0238, 0.4396, 0.5116], ["C", "2i", 0.0329, 0.3469, 0.3975], ["C", "2i", 0.0366, 0.1139, 0.3033], ["C", "2i", 0.0455, 0.2076, 0.4189], ["C", "2i", 0.1663, 0.2612, 0.8932], ["C", "2i", 0.3417, 0.8802, 0.5058], ["C", "2i", 0.3367, 0.3848, 0.9371], ["C", "2i", 0.3529, 0.5244, -0.0005], ["C", "2i", 0.3778, 0.7689, 0.4457], ["C", "2i", 0.4441, 0.6726, 0.536], ["C", "2i", 0.4346, 0.8093, 0.7412], ["C", "2i", 0.4808, 0.5566, 0.4685], ["C", "2i", 0.4709, 0.6947, 0.6867], ["C", "2i", 0.4755, 0.2127, 0.8654], ["C", "2i", 0.485, 0.3596, 0.9361], ["O", "2i", 0.0212, 0.2753, 0.8032], ["O", "2i", 0.183, 0.1557, 0.9609], ["O", "2i", 0.2082, 0.9429, 0.1645], ["O", "2i", 0.3378, 0.1425, 0.7424], ["O", "2i", 0.3916, 0.8266, 0.0671]], "relaxed_in": "r²SCAN+rVV10", "starting_structure": "a measured one from the Crystallography Open Database"}, "ground_state": {"method": "r²SCAN+rVV10", "program": "dft", "energy_above_hull_meV_per_atom": 194, "magnetic_order": "ferromagnetic", "kind_of_order_is_decided_in_this_method": false}, "notes_on_the_results": {"notes": ["Every transition is moved up by 1.66 eV, which makes the least direct gap 2.24 eV, as in HSE06. That is also its band gap, to within 0.02 eV.", "The transition across r²SCAN+rVV10's least direct gap, at the zone-boundary point k = (0, 0, 0.5), is forbidden or nearly so: its Kane energy 2|p|²/m is under 0.01 eV. The first transition at that point whose mean Kane energy is 1 eV or more lies 2.02 eV higher.", "Some polarisation reaches 1 per μm at 2.24 eV, but from 3.24 to 3.58 eV none does, and only at 3.84 eV do they all. The first polarisation lies at 47° from c and the last nearly perpendicular to the ab plane, 13° apart. In between, the strongest absorption falls back to 0.00 per μm, at 2.78 eV.", "Up to 9 eV, the mean ε₂, smoothed by 0.1 eV, has 6 peaks, of which the lowest in energy and the most prominent are 1.3 at 3.0 eV, 3.9 at 4.5 eV, 2.2 at 5.4 eV and 3.4 at 7.2 eV.", "The mean index rises by 0.0703 from 656 to 486 nm, for an Abbe number of 12.9, which doesn't count, since the crystal absorbs at or near those wavelengths.", "Sunlight (AM1.5G) offers 10.0 mA/cm² above the band gap of 2.23 eV, of which a film 500 nm thick on a mirror, with no reflection at its front, absorbs 4.2. With only the radiative loss of a perfect absorber with that gap, a film's efficiency would be 7.3%. That is as uncertain as the absorption near the edge.", "The shift exceeds the gap that it corrects, so the strength of the absorption near the edge is uncertain. Where that absorption is strong, the index is uncertain too, even at long wavelengths. In a magnet one shift for all transitions is crude, and those within an ion's own shell, which colour many such crystals, are missing. Local fields would lower the index and the absorption most for light polarised perpendicular to its layers. In our tests on four layered semiconductors, that index less the one within the layers was 0.2 to 0.6 too high, so a large birefringence may be half the real one, and a small one many times too small or of the wrong sign.", "A weaker band lies below the main absorption, and the onset at 1 per μm may be either's.", "The remaining notes are on the crystal's structure and ground state.", "Its volume ends 5% smaller than in the measured structure from which it began. The calculation leaves out thermal and zero-point expansion.", "The magnetic order is undecided, since the lowest states are too close to rank with confidence. The spins lie 8.8 Å or more apart and hardly couple, so they would be paramagnetic at all but the lowest temperatures."]}, "run_times": {"this_property": ["HSE06 single point with band energies (77 atoms, 12 k-points, bands at 7 k-points, spin-polarised): 1.9 min on 32 vCPUs (AMD EPYC).", "r²SCAN+rVV10 single point with independent-particle optics (77 atoms, 72 k-points, 36-point k-mesh for the optics, 316 bands, k·p interpolation between the k-points, spin-polarised): 4.6 min on 16 vCPUs (AMD EPYC).", "r²SCAN+rVV10 single point with independent-particle optics (77 atoms, 72 k-points, 1 k-point for the optics, 96 empty bands, spin-polarised): 5.8 min on 16 vCPUs (AMD EPYC).", "Together these used 3.8 vCPU-hours."]}}